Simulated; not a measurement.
{"title": "Infrared bands before and after a step. H* + H* → H₂(g), at two neighbouring atoms of a step's edge (C–H and C–H) on H-covered 4H-SiC(0001) with bilayer steps", "sort": "recombinative desorption", "process": "epitaxy on 4H-SiC from the vapour, or its doping, pretreatment or contamination", "equation": "H* + H* → H₂(g)", "surface": "H-covered 4H-SiC(0001) with bilayer steps: the face that ends in Si, with a strip of the top bilayer, four zigzag chains wide, that runs along ⟨11-20⟩ and repeats every eight. The slab is two atomic layers thinner between the strips. The site is at the edge that ends in atoms with one dangling bond each. At the other edge, a top atom of Si is bonded to the lower terrace, and one of C bears two H. The terraces are far narrower than an off-axis wafer's, and only one of the polytype's two sorts of bilayer is on top. Each dangling bond bears H. The site is two neighbouring atoms of a step's edge (C and C), which each bear H. In the equation, * marks a group on the surface.", "series": [{"series": "recombinative desorption, as the face changes (reaction: H* + H* → H₂(g); crystal: 4H-SiC; cover of the other sites: H)", "what_changes": "the face", "here": "(0001) with bilayer steps, at two neighbouring atoms of a step's edge (C–H and C–H)"}, {"series": "recombinative desorption, as the reaction changes (crystal: 4H-SiC; face: (0001) with bilayer steps; cover of the other sites: H; site: two neighbouring atoms of a step's edge)", "what_changes": "the reaction", "here": "H* + H* → H₂(g), at two neighbouring atoms of a step's edge (C–H and C–H)"}, {"series": "recombinative desorption, as the site changes (reaction: H* + H* → H₂(g); crystal: 4H-SiC; face: (0001) with bilayer steps; cover of the other sites: H)", "what_changes": "the site", "here": "at two neighbouring atoms of a step's edge (C–H and C–H)"}], "method": {"structures": "The slab has 6 atomic layers, and was built at the bulk's r²SCAN+rVV10 lattice constants. Its lowest two layers are held, as is the underside's ending of H. The top's reconstruction and cover were chosen, and weren't tested against others. A learned potential (or in a few steps a rule) proposed the step's product, and r²SCAN+rVV10 in our DFT code relaxed it and the surface before the step. Lower forms may exist. The periodic cell is 12.30 by 21.30 Å at 90°, with about 10 Å of vacuum along z. For this record each method relaxed all but the 96 held atoms again, in that same cell, by our quasi-Newton optimiser on VASP's forces, to 0.015 eV/Å unless a doubt says otherwise.", "dft": "Plane-wave PAW DFT in VASP 6.6.1, with a cutoff of 520 eV, the single k-point (0.25, 0.25), Gaussian smearing of 0.02 eV, a dipole correction, and no spin unless a note says so. A value is r²SCAN+rVV10's unless it names another method.", "vibrations": "Each method's force constants are from central differences of its forces, at ±0.03 Å, or ±0.015 Å for an H on C, N, O, F or another H. Only the atoms whose positions are listed move: the added and the reacting groups, some other groups whose bond to H the step stretches, shortens or turns, and some of the atoms that hold them. The others are held in place, and atoms that a translation of the slab relates share their constants.", "bands": "A band gathers nearby modes with one assignment, and gives their summed intensity and their mean wavenumber, weighted by the intensities of r²SCAN+rVV10's modes. Another method's modes, and those with every moving H replaced by D, are matched by overlap, and left out where that is poor. Modes under 300 cm⁻¹ aren't given, nor the slab's own, nor most that are dark because like groups move out of phase. A band's coupling is the kinetic energy that the held neighbours would have as free masses, as a share of its own. It's stated from 4%, where the band is less sure, and the band is left out from 8%, or from 30% for a ligand's own motion. Some that are given still lie among the slab's own phonons, and would mix with them.", "assignments": "Our code makes the assignments, by each bond's share of the potential energy and the bends' kinetic energies. Shares are rough for bends, and for bonds in a ring or a bridge, so a name with a share under half is unsure too. “On” lists a group's bonded neighbours, and a dash says nothing of a bond's order. Symmetric and antisymmetric compare a bridge's bonds to like atoms, and otherwise the like bonds of the atom that is named first. A force constant is the Cartesian one between the bond's two atoms, along the bond, and not a valence one.", "intensities": "An intensity is the usual double-harmonic one, per mole of cells, for only the named directions of the field. The normal one is from the slope of the whole cell's dipole, so it includes the slab's screening, and is that for a field in the vacuum. That slope is found from the forces in fields of ±0.1 V/Å. The in-plane one sums both directions, from PBEsol's Born charges by perturbation theory, with no dipole correction. These are rough on so few k-points, and what their sum misses zero by is taken off the slab's own heavy atoms. ", "anharmonicity": "“With anharmonicity” is an estimate for stretches of H, which takes each bond as a Morse oscillator whose exponent is from DFT's forces at ±0.06 Å, with one exponent for all of a carbon's H. It's rough for hydrogen-bonded groups."}, "known_errors": ["Against 31 measured bands of groups on semiconductors, r²SCAN+rVV10's wavenumbers (with anharmonicity for stretches of H, and otherwise harmonic) are a median 0.6% off, or 12 cm⁻¹, with 12 too high. 30 are within 6%, and the worst is 7% off. Of 23 differences of 20 cm⁻¹ or more between like bands, 23 have the right sign, and their median error is 30%. That passed our marks, which were a median of 2.5%, nine in ten within 6%, four signs in five, and differences to 50%.", "Intensities weren't checked on surfaces. In 21 measured bands of 8 small gases, r²SCAN+rVV10's are a median 18% off, and lie between 0.7 and 1.6 times the measured ones, which are themselves unsure by 10 to 20%.", "On 10 structures, letting one more shell of atoms move moved the bands above 1200 cm⁻¹ by a median of under 0.1% (at most 0.9%), and moved or split the lower ones by a median 0.7% (at most 7.4%). The former's intensities of over 10 km/mol changed by a median of under 1% (at most 87%).", "On 10 structures, a cutoff of 800 eV with finer grids (or on a metal a finer k-mesh and semicore shells) moved the bands above 1200 cm⁻¹ by a median 0.4% (at most 0.9%), and moved or split the lower ones by a median 0.2% (at most 2.1%). The former's intensities of over 10 km/mol changed by a median 3% (at most 25%).", "Wavenumbers are unscaled, and are for this one structure at rest, with its periodic images moving in phase. Overtones, Fermi resonances, line widths, temperature, other conformers and sites, and coupling to groups that are held are all left out."], "before_the_step": {"moving_atoms": "C₂H₂", "modes_given": "6 of 12", "bands": [{"assignment": "C–H stretch of CH on three Si", "at": "C30 C31", "modes": 2, "harmonic_per_cm": {"r²SCAN+rVV10": 3009, "rev-vdW-DF2": 2925, "PBEsol": 2947}, "with_anharmonicity_per_cm": 2879, "harmonic_with_D_per_cm": 2208, "normal_intensity_km_per_mol": {"r²SCAN+rVV10": 0.0, "rev-vdW-DF2": 0.0, "PBEsol": 0.0}, "in_plane_intensity_km_per_mol": {"PBEsol": 0.0}, "bond_Å": {"r²SCAN+rVV10": 1.101, "rev-vdW-DF2": 1.109, "PBEsol": 1.11}, "force_constant_eV_per_Å2": 29.2}, {"assignment": "bend of CH on three Si", "at": "C30 C31", "mixed_with": "antisymmetric Si–C stretch of CH on three Si (14%)", "modes": 4, "harmonic_per_cm": {"r²SCAN+rVV10": 957, "rev-vdW-DF2": 937, "PBEsol": 916}, "range_per_cm": [947, 983], "by_field_per_cm": {"normal": 983, "in_plane": 955}, "normal_intensity_km_per_mol": {"r²SCAN+rVV10": 28, "rev-vdW-DF2": 24, "PBEsol": 27}, "in_plane_intensity_km_per_mol": {"PBEsol": 480}}], "strongest_left_out_for_their_coupling": ["antisymmetric Si–C stretch of CH on three Si", "symmetric Si–C stretch of CH on three Si"], "agreement": "rev-vdW-DF2's wavenumbers lie a mean 2.4% below r²SCAN+rVV10's. PBEsol's wavenumbers lie a mean 3.2% below r²SCAN+rVV10's.", "positions_Å": "C30 4.61 9.64 10.87; C31 7.69 9.64 10.87; H223 4.61 10.65 11.29; H224 7.69 10.65 11.29"}, "difference_spectrum": {"about": "r²SCAN+rVV10's harmonic spectrum of the moving groups alone, after the step less before, for a field along the normal, with Gaussian lines 20 cm⁻¹ wide at half height. These are its largest peaks above 1050 cm⁻¹ that come from the bands given, each as the km/mol of one line of the same height. A band that only shifts makes a loss beside a gain, though one of the two can be too low or too weak to be listed. Gases aren't included. Nor are any groups that were held, whose intensities can change by as much or more, as an adsorbate screens or turns them.", "peaks": "none over 1 km/mol"}, "notes": ["Every method's normal intensities before the step are multiplied by 1.09, a factor from the cell's shape and PBEsol's permittivity, since the dipole correction is too strong in so wide a cell.", "No bands were calculated after the step, where the reacting site has only bare atoms."], "run_times": ["r²SCAN+rVV10 relaxation in VASP, after a rough warm-up in PBEsol (224 atoms): 1,824 s on 32 vCPUs (Intel Xeon).", "r²SCAN+rVV10 force constants and dipole derivatives by finite differences in VASP, after a rough warm-up in PBEsol (224 atoms): 9,136 s on 32 vCPUs (Intel Xeon).", "r²SCAN+rVV10 forces in two fields along the normal in VASP, after a rough warm-up in PBEsol (224 atoms): 1,198 s on 32 vCPUs (AMD EPYC).", "rev-vdW-DF2 relaxation in VASP, after a rough warm-up in PBEsol (224 atoms): 1,251 s on 16 vCPUs (AMD EPYC).", "rev-vdW-DF2 force constants and dipole derivatives by finite differences in VASP, after a rough warm-up in PBEsol (224 atoms): 5,217 s on 16 vCPUs (AMD EPYC).", "rev-vdW-DF2 forces in two fields along the normal in VASP, after a rough warm-up in PBEsol (224 atoms): 1,749 s on 16 vCPUs (Intel Xeon).", "PBEsol relaxation in VASP, after a rough warm-up in PBEsol (224 atoms): 1,121 s on 16 vCPUs (AMD EPYC).", "PBEsol force constants and dipole derivatives by finite differences in VASP, after a rough warm-up in PBEsol (224 atoms): 2,716 s on 16 vCPUs (Intel Xeon).", "PBEsol Born charges by perturbation theory in VASP, after a rough warm-up in PBEsol (224 atoms): 6,430 s on 16 vCPUs (AMD EPYC).", "PBEsol forces in two fields along the normal in VASP, after a rough warm-up in PBEsol (224 atoms): 764 s on 16 vCPUs (AMD EPYC)."]}